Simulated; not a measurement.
{"formula": "Hf2RuAu3", "space_group": "P4mm", "property": "plasma frequency and Fermi velocity", "method": {"name": "r²SCAN", "program": "The DFT code and BoltzTraP2 26.3.1", "known_error": "In our tests on 28 metals, its plasma frequencies missed the measured ones by 13% in the median and were mostly too high, most of all in the magnets Fe and FeSn, at 1.7 and 2.6 times the measured."}, "notes": ["BoltzTraP2 interpolated the bands from 192 irreducible k-points. The sums over the Fermi surface are at 300 K, without spin–orbit coupling. The plasma frequency is Drude's, unscreened. All electrons are taken to have one mean free path λ, which isn't calculated. Correlations that make electrons heavier are left out."], "values": {"plasma_frequency_eV": 2.88, "rms_fermi_velocity_1e5_m_per_s": 5.27, "resistivity_times_mean_free_path_1e-16_ohm_m2": 31.6, "lowest_plasma_frequency_eV": 2.83, "highest_plasma_frequency_eV": 2.99, "resistivity_times_mean_free_path_along_best_axis_1e-16_ohm_m2": 28.0, "resistivity_times_mean_free_path_along_worst_axis_1e-16_ohm_m2": 33.9}, "structure": {"cell": {"a": 3.492, "c": 8.739}, "sites": [["Hf", "1a", 0, 0, 0], ["Hf", "1b", 0.5, 0.5, 0.4775], ["Ru", "1a", 0, 0, 0.3264], ["Au", "1a", 0, 0, 0.6557], ["Au", "1b", 0.5, 0.5, 0.1538], ["Au", "1b", 0.5, 0.5, 0.828]], "relaxed_in": "r²SCAN", "starting_structure": "a calculated one from the Open Quantum Materials Database"}, "ground_state": {"method": "r²SCAN", "program": "dft", "energy_above_hull_meV_per_atom": 56, "magnetic_order": "none"}, "notes_on_the_results": {"notes": ["The plasma frequency is 2.83 eV in the ab plane and 2.99 along c, with a root mean square of 2.88. On their own k-mesh, these sums have 0.20 states per eV and atom at the Fermi level.", "The resistivity times λ is 33.9 × 10⁻¹⁶ Ω m² in the ab plane and 28.0 along c, with a harmonic mean of 31.6."]}, "run_times": {"this_property": ["r²SCAN single point with band energies, 3 runs (6 atoms, 384 k-points): from 29 s (bands at 84 k-points) to 61 s (bands at 320 k-points) on 4 vCPUs (AMD EPYC), summing to 2.2 min.", "BoltzTraP2, band interpolation and Boltzmann transport, 2 runs (6 atoms, 3 bands): 4 s (84 irreducible k-points) and 4 s (192 irreducible k-points) on 4 vCPUs (AMD EPYC).", "Together these used 9.5 vCPU-minutes."]}}